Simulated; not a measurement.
{"formula": "Ca4PdSn8", "space_group": "Pmm2", "property": "optical response and colour of a metal", "method": {"name": "r²SCAN", "program": "dft", "known_error": "In our tests on 21 metals, its reflectance near 633 nm missed the measured one by 4 percentage points in the median, but by 19 to 28 in copper, TiN and AuAl₂, and in an earlier test by 38 in VN."}, "notes": ["The spectrum is that of independent particles, without local fields or spin–orbit coupling. The free electrons' damping isn't calculated, but taken as 0.1 eV. The transitions between bands are smeared by 0.1 eV, and their lifetimes, which would smooth peaks and dips, are left out.", "A reflectance is a flat surface's at normal incidence, and the colour is that of its mirror reflection in daylight. They and ε are means over polarisations. The film is free-standing and has that mean ε, and the sunlight is AM1.5G. The sphere is far smaller than the wavelength, and a value for a range is a mean over photon energy.", "The lowest plasmon is taken as the first energy at which ε₁ rises through zero with an ε₂ under 2, or under 5 if that zero is sharp. The strongest peak of energy loss can lie far higher. Over 8 eV ε₁ often grazes zero, so the plasmon can be many eV wide, and another zero could have counted. Its energy hasn't been tested against measurement."], "values": {"unscreened_plasma_energy_of_free_electrons_eV": 4.34, "least_unscreened_plasma_energy_over_polarisations_eV": 3.02, "polarisation_of_plasmon_and_onset": "along a", "lowest_plasmon_eV": 12.76, "interband_onset_eV": null, "reflectance_percent": {"450 nm": 52, "550 nm": 61, "633 nm": 69, "650 nm": 71}, "permittivity_at_633_nm": {"ε1": -11, "ε2": 11}, "interband_ε2": {"0.5 eV": 119, "0.75 eV": 70, "1 eV": 47, "1.25 eV": 30, "1.5 eV": 19, "2 eV": 11, "3 eV": 9.2, "5 eV": 5.3}, "plasmonic_quality_−ε1/ε2_at_633_nm": 0.97, "colour_CIELAB": {"L*": 83, "a*": 2, "b*": 9, "C*": 9}, "sunlight_absorbed_by_an_opaque_piece_percent": 29, "daylight_through_a_10_nm_film_percent": 35, "width_of_hyperbolic_range_eV": 0.0, "absorption_of_a_small_sphere_in_water_um2_per_um3": {"400 to 700 nm": 24, "700 to 1350 nm": 3.4}, "mean_interband_ε2_from_800_to_2500_nm": 52}, "structure": {"cell": {"a": 4.493, "b": 4.64, "c": 16.766}, "sites": [["Ca", "1a", 0, 0, 0], ["Ca", "1b", 0, 0.5, 0.483], ["Ca", "1c", 0.5, 0, 0.1855], ["Ca", "1d", 0.5, 0.5, 0.6939], ["Pd", "1a", 0, 0, 0.7774], ["Sn", "1a", 0, 0, 0.335], ["Sn", "1a", 0, 0, 0.6223], ["Sn", "1b", 0, 0.5, 0.1564], ["Sn", "1b", 0, 0.5, 0.8611], ["Sn", "1c", 0.5, 0, 0.5087], ["Sn", "1c", 0.5, 0, 0.8604], ["Sn", "1d", 0.5, 0.5, 0.034], ["Sn", "1d", 0.5, 0.5, 0.3323]], "relaxed_in": "r²SCAN", "starting_structure": "a calculated one from the Alexandria database"}, "ground_state": {"method": "r²SCAN", "program": "dft", "energy_above_hull_meV_per_atom": 103, "magnetic_order": "none"}, "notes_on_the_results": {"notes": ["The free electrons' plasma energy is 4.34 eV (5.2 along a, 4.5 along b and 3.0 along c). The plasmon is given for light polarised along a, where the crystal conducts best. With the transitions between bands, the lowest plasmon lies at 12.76 eV, where that polarisation's ε₁ rises through zero and ε₂, with the free electrons' part, is 0.29.", "For light polarised along a, the ε₂ of the transitions between bands is already over 1 at 0.3 eV, the lowest energy that is looked at, so no onset is given. A clear window, in which it stays under 1 just above the plasmon, is looked for only where the plasmon lies under 5 eV.", "At 633 nm, depending on the polarisation, it reflects 66% along a, 66% along b and 75% along c, a contrast of 9 points.", "The absorption of a small sphere of it in water has no strong, clear peak between 0.5 and 5 eV, but rises to 102 μm² per μm³ by 5 eV. The sphere's plasmon needs ε₁ near −3.5 and a small ε₂."]}, "run_times": {"this_property": ["r²SCAN single point with independent-particle optics (13 atoms, 168 k-points, 84-point k-mesh for the optics, 210 bands, k·p interpolation between the k-points): 8.8 min on 4 vCPUs (Intel Xeon)."]}}